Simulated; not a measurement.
{"formula": "Ni2Te3O8", "space_group": "C2/c", "property": "surface energy and band edges", "of": {"face": "(1 0 0)", "termination": "half a plane of O, with half a plane of Te at 1.00 Å, half a plane of O at 2.01 Å and O at 2.40 Å beneath it as cut"}, "method": {"name": "r²SCAN+U (U = 2.4 eV on Ni) on a slab, with HSE06 for the band edges that are marked so", "program": "dft", "known_error": "Magnets with a gap are untested, and on ten faces of other crystals ionisation energies were on average 0.8 eV too low in r²SCAN and 0.4 eV off in HSE06, and up to 1.7 and 1.1 too low. No slab in those tests had a U."}, "notes": ["The slab was started in the crystal's magnetic order, and no other was tried at the face.", "The band edges are the crystal's own, and leave out the face's states in the gap.", "The moments are sizes, for each element's outermost atoms, however deep those lie. Each is within a sphere whose radius is about 0.4 of its atom's shortest bond, so a change in that bond at the face changes the value by that alone.", "The cut isn't flat, but goes round some atoms.", "The cut breaks 3.3 Ni–O (2.03 Å) and 3.3 Te–O (2.10 Å) bonds per nm², for the two new faces together.", "With a U, the d or f electrons at a face may have several states, and no other was sought.", "The slab is bare and stoichiometric. A learned potential (PET-OMat) chose its cut and starting positions, from which r²SCAN+U relaxed it, with its middle held. A reconstruction may have been missed.", "The values leave out spin–orbit coupling.", "The remaining notes are on the crystal's structure and ground state.", "In our tests on oxides of divalent Mn or Ni, the gap in r²SCAN with a U was mostly too narrow, by up to 1.8 eV.", "r²SCAN+U can choose the wrong magnetic order, or give one to a crystal that really has none."], "caution": "Some of these results are doubtful; see the notes after them.", "structure": {"cell": {"a": 12.466, "b": 5.219, "c": 11.499, "beta": 98.56}, "sites": [["Ni", "8f", 0.2351, 0.1796, 0.3559], ["Te", "4e", 0, 0.8221, 0.25], ["Te", "8f", 0.1353, 0.1835, 0.0572], ["O", "8f", 0.0815, 0.0515, 0.3539], ["O", "8f", 0.113, 0.1468, 0.6322], ["O", "8f", 0.2014, 0.3447, 0.1966], ["O", "8f", 0.2343, 0.4911, 0.974]], "relaxed_in": "r²SCAN+U (U = 2.4 eV on Ni)", "starting_structure": "a calculated one from the Materials Project", "slab": {"atoms": 104, "thickness_A": 24.7, "surface_cell": {"a": 5.22, "b": 11.5, "gamma": 90.0}}}, "values": {"surface_energy_J_per_m2": 0.53, "ionisation_energy_eV": 5.8, "electron_affinity_eV": 2.31, "ionisation_energy_hse06_eV": 6.33, "electron_affinity_hse06_eV": 1.96, "gap_at_face_eV": 2.58, "filled_surface_states_above_valence_top_eV": 0.18, "empty_surface_states_below_conduction_bottom_eV": 0.73, "tensile_surface_stress_averaged_over_directions_N_per_m": 0.3, "outer_atoms_move_out_from_slab_middle_A": {"O": -0.57}, "moment_within_spheres_of_topmost_atoms_μB": {"Ni": 1.67}, "their_moment_within_spheres_in_the_crystal_μB": {"Ni": 1.7}}, "ground_state": {"method": "r²SCAN+U", "program": "dft", "energy_above_hull_meV_per_atom": 0, "magnetic_order": "antiferromagnetic"}, "notes_on_the_results": {"notes": ["Relaxing moves O atoms by up to 1.0 Å, so the values are of a face that has rearranged, and may no longer end as it was cut."]}, "run_times": {"this_property": ["The learned potential PET-OMat, first guess at the structure, which DFT may not use (52 atoms): 11 s on 4 vCPUs (Intel Xeon).", "The learned potential PET-OMat, screening and relaxations of candidate slabs, 6 runs: from 12 s (at most 96 atoms) to 11 min (at most 196 atoms, 11 faces) on 16 vCPUs, summing to 21 min.", "r²SCAN+U relaxation in a fixed cell, 3 runs (spin-polarised, cell with vacuum): from 3.2 min (156 atoms, 4 k-points, 6 steps) to 7.5 min (104 atoms, 8 k-points, 6 steps) on 16 vCPUs, summing to 14 min.", "r²SCAN+U relaxation in a fixed cell (260 atoms, 4 k-points, spin-polarised, cell with vacuum, 5 steps): 11 min on 32 vCPUs (Intel Xeon).", "r²SCAN+U single point, 7 runs (spin-polarised, cell with vacuum): from 14 s (52 atoms, 3 k-points) to 5.4 min (260 atoms, 4 k-points) on 16 vCPUs, summing to 17 min.", "r²SCAN+U single point, 5 runs (52 atoms, spin-polarised): from 20 s (20 k-points) to 50 s (8 k-points, cell with vacuum) on 16 vCPUs (AMD EPYC), summing to 3.0 min.", "r²SCAN+U single point with band energies, 5 runs (spin-polarised): from 19 s (52 atoms, 12 k-points, bands at 1 k-point) to 14 min (260 atoms, 4 k-points, bands at 14 k-points, cell with vacuum) on 16 vCPUs, summing to 29 min.", "HSE06 single point with band energies (52 atoms, 8 k-points, bands at 4 k-points, spin-polarised): 1.7 min on 32 vCPUs (AMD EPYC).", "HSE06 single point, 3 runs (spin-polarised, cell with vacuum): from 4.9 min (52 atoms, 6 k-points) to 10 min (156 atoms, 2 k-points) on 16 vCPUs, summing to 21 min.", "r²SCAN+U relaxation in a fixed cell, 2 runs (52 atoms, 8 k-points, spin-polarised, cell with vacuum, 6 steps): 67 to 83 s each on 16 vCPUs (AMD EPYC).", "Together these used 35 vCPU-hours.", "These runs were for 3 cuts of its faces together."]}}